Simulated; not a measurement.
{"formula": "La2Ag2Ga3", "space_group": "C2/m", "property": "Bader charges", "method": {"name": "r²SCAN, with Bader's analysis of the density", "program": "our DFT code", "known_error": "In our tests on over 100 crystals, our DFT code's and VASP's mean charges of an element differed by 0.01 e in the median, and by about 0.3 e at most, in perchlorates, where our DFT code's match a calculation with all the electrons."}, "notes": ["Sites are numbered by element in the order of the structure's list, and are given only where an element's atoms differ by 0.05 e or more.", "A Bader charge is not an oxidation state: in a salt it's usually smaller, and in an alloy it also counts how the atoms share the space.", "Our own script averages the atoms' charges, and gives any maximum of the density on a bond between two like atoms of a non-metal or metalloid to those atoms.", "Electrons between the atoms, as in an electride, count as an atom's unless the density has a maximum there."], "structure": {"cell": {"a": 10.856, "b": 4.628, "c": 6.703, "beta": 111.78}, "sites": [["La", "4i", 0.345, 0, 0.2263], ["Ag", "4i", 0.3501, 0, 0.7327], ["Ga", "2a", 0, 0, 0], ["Ga", "4i", 0.0888, 0, 0.4175]], "relaxed_in": "r²SCAN", "starting_structure": "a calculated one from the Alexandria database"}, "values": {"mean_charges_e": {"La": 1.37, "Ag": -0.73, "Ga": -0.42}, "charges_of_unlike_sites_e": {"Ga1": -0.59, "Ga2": -0.34}, "mean_basin_volumes_Å3": {"La": 23.7, "Ag": 23.4, "Ga": 20.8}}, "ground_state": {"method": "r²SCAN", "program": "our DFT code", "energy_above_hull_meV_per_atom": 132, "magnetic_order": "none"}, "run_times": {"this_property": ["Our DFT code, r²SCAN single point with Bader charges (7 atoms, 576 k-points): 18 s on 16 vCPUs (Intel Xeon)."]}}